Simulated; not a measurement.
{"formula": "NbRhGa", "space_group": "P6_3/mmc", "property": "orbital make-up of the electronic states", "method": {"name": "r²SCAN, with Löwdin's projections of the states", "program": "our DFT code", "known_error": "In our tests on 61 crystals, our DFT code and VASP agreed within 0.05 eV on a centre and 1 point on a share nine times in ten, but another choice of orbitals often changes a share by 10 to 60% of itself, and typically moves a centre by 0.1 eV, or by 0.3 for an early metal's d and 0.7 for a metal's p."}, "notes": ["Our DFT code projects the states on free atoms' orbitals, made orthogonal by Löwdin's method, and our own script averages over energy, so counts and shares are approximate.", "A shell's centre is the mean energy of the middle 80% of its filled states, over all its element's atoms, and its marks are the means around their 10% and 90% points. Its count includes its share of the bonds, so a formally empty shell has one too.", "Energies are from the Fermi level, and states are counted down to −12 eV, or −17 for Nb 4d, Ga 4s and Ga 4p. A shell may have gaps between its marks, so its centre is a mean and needn't be a level. Weight in a distant band can pull a mark far out, and the centre too.", "Densities of states are of both spins, and are converged to about 5%, except beside narrow peaks and in dips. Those at the Fermi level are averaged over about 0.1 eV, so beside a steep edge they take in its tail.", "The rest of the states lies in shells that aren't named, such as most elements' outer s, or in no orbital, as between the atoms. Most metals' empty p shells aren't projected on, so their neighbours' counts and shares take in part of that weight."], "structure": {"cell": {"a": 4.457, "c": 5.254}, "sites": [["Nb", "2a", 0, 0, 0], ["Rh", "2c", "1/3", "2/3", 0.25], ["Ga", "2d", "1/3", "2/3", 0.75]], "relaxed_in": "r²SCAN", "starting_structure": "a calculated one from the Open Quantum Materials Database"}, "values": {"filled_shells": {"Nb 4d": {"electrons_per_atom": 4.2, "centre_eV": -2.77, "lower_mark_eV": -5.9, "upper_mark_eV": -0.6}, "Rh 4d": {"electrons_per_atom": 8.3, "centre_eV": -3.12, "lower_mark_eV": -4.9, "upper_mark_eV": -1.3}, "Ga 4s": {"electrons_per_atom": 1.0, "centre_eV": -7.82, "lower_mark_eV": -9.0, "upper_mark_eV": -4.3}, "Ga 4p": {"electrons_per_atom": 2.2, "centre_eV": -3.65, "lower_mark_eV": -6.1, "upper_mark_eV": -1.1}}, "states_at_the_fermi_level_per_eV_per_atom": 0.44, "mean_states_per_eV_per_atom_in_ranges_from_the_fermi_level": {"−1.5 to 0 eV": 0.6, "−0.3 to 0 eV": 0.37, "0 to 0.3 eV": 0.41, "0 to 1.5 eV": 0.74}, "shares_at_the_fermi_level_percent": {"Nb 4d": 60, "Rh 4d": 27, "Ga 4p": 9, "the rest": 3}, "states_at_the_fermi_level_per_eV_per_atom_of_its_element": {"Nb 4d": 0.8, "Rh 4d": 0.35, "Ga 4s": 0.006, "Ga 4p": 0.12}}, "ground_state": {"method": "r²SCAN", "program": "our DFT code", "energy_above_hull_meV_per_atom": 0, "magnetic_order": "none"}, "notes_on_the_results": {"notes": ["Within 1.5 eV of the Fermi level the density of states, per eV and atom and averaged over about 0.1 eV, is highest (1.02) at +1.35 eV. Within 1.5 eV of the Fermi level it is lowest (0.34) at −0.25 eV."]}, "run_times": {"this_property": ["Our DFT code, r²SCAN single point with density of states (6 atoms, 567 k-points, 3,757-point k-mesh for the density of states): 18 s on 4 vCPUs (AMD EPYC)."]}}